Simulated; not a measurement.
{"formula": "K3AgH4", "space_group": "Imm2", "property": "spin–orbit splittings at the band edges", "method": {"name": "r²SCAN with spin–orbit coupling", "program": "dft", "known_error": "In our tests on 11 semiconductors with no atom heavier than tellurium, r²SCAN's split-off energies were typically 5% under the measured ones (in Carrier and Wei, arXiv:cond-mat/0403409), while its gaps are usually too narrow, and its spin splittings have had only one test against measurement (Sakano et al., arXiv:1205.3005)."}, "notes": ["The bands, and so the gap, were made self-consistent with spin–orbit coupling, with no atom moved.", "Coordinates of k are in the reciprocal axes of the conventional cell.", "The remaining notes are on the crystal's structure and ground state.", "The gap in r²SCAN is typically 20 to 30% too narrow, by our tests."], "values": {"r²SCAN_gap_without_the_coupling_eV": 2.56, "r²SCAN_gap_with_the_coupling_eV": 2.56, "valence_top_at": "near k = (0.04, 0, 0)", "conduction_bottom_at": "zone-boundary point k = (0.5, 0, 0.5)", "valence_spin_splitting_meV": 4, "valence_spin_splitting_coefficient_α_eV_Å": "under 0.05", "conduction_spin_splitting_meV": 0, "conduction_spin_splitting_coefficient_α_eV_Å": 0.06}, "structure": {"cell": {"a": 5.991, "b": 8.443, "c": 6.169}, "sites": [["K", "2a", 0, 0, 0], ["K", "4d", 0, 0.2408, 0.4645], ["Ag", "2b", 0, 0.5, 0.0037], ["H", "4c", 0.2632, 0, 0.6889], ["H", "4d", 0, 0.312, 0.8752]], "relaxed_in": "r²SCAN", "starting_structure": "a calculated one from the Alexandria database"}, "ground_state": {"method": "r²SCAN", "program": "dft", "energy_above_hull_meV_per_atom": 76, "magnetic_order": "none"}, "notes_on_the_results": {"notes": ["Without the coupling, neither edge is a threefold level that lies clear of the other bands, so no split-off energy is given.", "Spins at the valence edge: the band's two branches lie 3.6 meV apart. The edge lies 0.044 Å⁻¹ from Γ, where time reversal makes them meet, and under 1 meV higher than the band there. Near Γ they have no splitting that is linear in k, or one with a coefficient under 0.05 eV Å. The fit gives about 0.044, which is too small to be resolved here.", "Spins at the conduction edge: the band's two branches lie within 1 meV of each other. Near the zone-boundary point k = (0.5, 0, 0.5) they part by 2αk, with a linear coefficient α of 0.06 eV Å roughly along [2 0 −1], under 0.05 along [0 1 0], and next to nothing at right angles to both. The spins circle round the point at right angles to k, in Rashba's pattern. Their component along any one axis makes up at most 58% of their squared length, with each direction of k weighted by its splitting squared. Rashba's pattern makes up 99% of the spins' squared length, with the same weights."]}, "run_times": {"this_property": ["r²SCAN+SOC single point with band energies (8 atoms, 4×4×4 k-mesh, with a search for the band edges over many further k-points): 12 s on 16 vCPUs (Intel Xeon)."]}}